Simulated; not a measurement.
{"formula": "PbTiO3", "space_group": "P4mm", "property": "barrier to an ion's migration", "of": {"ion": "O", "charge": -2, "mechanism": "vacancy", "path": "the easiest"}, "method": {"name": "r²SCAN in a supercell, on paths from nudged elastic bands in the learned potential PET-MAD", "program": "The DFT code, with UPET 0.3.1 and ASE 3.30 for the paths", "known_error": "For doubly charged ions in crystals without moments we have compared only four barriers with measurements, which plain r²SCAN missed by 0.1 to 0.3 eV, three of them too low."}, "notes": ["The barrier is the least energy, above the lowest form of one isolated vacancy, at which the hops that were found join into an endless path. The energy to make the vacancy, its binding to other defects, and zero-point motion are left out.", "The supercell has 80 atoms and repeats every 10.9 Å, with the crystal's lattice held. The vacancy is made by removing O²⁻, against a uniform background charge, so no polaron goes with it.", "The potential's own values come from structures that the learned potential PET-MAD relaxed and DFT didn't. The potential was trained on r²SCAN, and has no notion of charge.", "Within one search, any second potential only recalculates the energies, with no atom moved, and its figures aren't given here.", "An element's sites are numbered in the order in which the structure lists them.", "Fixed settings of the search for hops, unless a run says otherwise: BFGS relaxes the defect's forms to 0.015 eV/Å or for 150 steps, whichever comes first. A band starts with 5 to 9 images between its ends, and has springs of 1 eV/Å² and the improved tangent. FIRE moves it to 0.3 eV/Å or for 25 steps, and then, with its top image climbing and looser limits for the others, to 0.04 eV/Å or for 80 steps. A band that passes a resting place is split there. A top image that hasn't settled is then moved on its own, by BFGS. A hop is given up if its ends relax to other places, if over 0.12 eV/Å is left on its top image, or if an atom jumps over 2.2 Å between images. In a larger cell BFGS relaxes each form and saddle to 0.01 eV/Å or for 110 steps, with a saddle kept from moving along its band. Any band still running 120 minutes into the search is stopped, and so is any relaxation at 180 minutes.", "Fixed settings of DFT's correction of a hop: it takes up to 10 quasi-Newton steps, which start from the potential's force constants and move no atom over 0.2 Å. They end once the next is predicted to change the energy by under 0.02 eV, or 0.06 after the last that is allowed, and that change is added. A saddle whose first forces reach 0.15 eV/Å (rms) is also tested by a step off it.", "The values leave out spin–orbit coupling.", "The remaining notes are on the crystal's structure and ground state.", "The gap in r²SCAN is typically 20 to 30% too narrow, by our tests."], "caution": "Some of these results are doubtful; see the notes after them.", "values": {"barrier_eV": 0.69, "path_crosses_the_crystal": "in the ab plane", "hops_calculated_in_DFT": [{"between": "O1 and O2", "length_Å": 2.92, "direction": "along ⟨101⟩", "saddle_above_the_lowest_form_eV": 0.69}], "energy_above_the_lowest_form_eV": {"O1": 0.0, "O2": 0.39}, "neighbours_of_the_moving_ion": {"at_the_limiting_saddle": "1 Ti at 1.77 Å and 2 Pb at 2.57 Å", "nearest_other_atom_there": "O at 2.71 Å", "nearest_Ti_there_had_they_not_moved": "1.39 Å", "nearest_Ti_when_it_is_on_its_lattice_site": "2 at 1.98 Å"}, "by_the_learned_potential_alone": {"barrier_without_size_correction_eV": null, "energies_along_the_limiting_hop_without_size_correction_eV": [0.0, 0.2, 0.66, 0.84, 0.75, 0.63, 0.58], "limiting_hop_bows_by_Å": 0.3}}, "structure": {"cell": {"a": 3.842, "c": 4.486}, "sites": [["Pb", "1a", 0, 0, 0], ["Ti", "1b", 0.5, 0.5, 0.4515], ["O", "1b", 0.5, 0.5, 0.8396], ["O", "2c", 0.5, 0, 0.3486]], "relaxed_in": "r²SCAN", "starting_structure": "a measured one from the Crystallography Open Database"}, "ground_state": {"method": "r²SCAN", "program": "dft", "energy_above_hull_meV_per_atom": 0, "magnetic_order": "none"}, "notes_on_the_results": {"notes": ["As the potential relaxes it in this supercell, without DFT, the vacancy is lowest at O1. It is 0.58 eV higher at O2.", "The barrier isn't corrected for the strain between the defect and its periodic copies, which is often worth 0.1 eV. The potential's correction, from a cell of 320 atoms (15.4 Å), wasn't applied, since its energies, on structures that it relaxed and DFT didn't, shift there against each other by up to 0.15 eV, which is more than strain would explain, so the cell's size may matter more than usual. By a sum over point charges, the charge's interaction with its copies makes the barrier too high by about 0.5 eV divided by the static permittivity, which wasn't calculated.", "On the potential's vacancy and saddle, r²SCAN found forces of 0.13 eV/Å (rms). Relaxing them in r²SCAN moved atoms by up to 0.04 Å. That took 1 step for the vacancy and 1 step for the saddle.", "Joining hops into one network in all three directions takes 1.42 eV, by a calculation that rests partly on structures which only the potential relaxed.", "The potential's own barrier has no value, since the vacancy's forms shift against each other by 0.15 eV between supercells of 80 and 320 atoms. Taken as they stand, its energies give 0.84 eV in this supercell.", "The search follows a limited number of forms and hops, and can miss a lower path. Of 6 candidate hops, 5 were followed to a saddle.", "The remaining notes are on the crystal's structure and ground state.", "Its cell's c ends 8% longer than in the measured structure from which it began, which is beyond the usual error."]}, "run_times": {"this_property": ["The learned potential PET-MAD, relaxations and nudged elastic bands for a vacancy's hops (79 atoms, at least 5 paths, minima and saddles relaxed again with 319 atoms): 15 min on 16 vCPUs (AMD EPYC).", "The learned potential PET-MAD, finite-difference Hessian to precondition DFT's steps, 3 runs (79 atoms): 1.8 to 1.9 min each on 4 vCPUs (AMD EPYC), summing to 5.5 min.", "r²SCAN single point, 6 runs (79 atoms, 1 k-point, charged cell): 55 to 70 s each on 4 vCPUs (Intel Xeon), summing to 6.4 min.", "Together these used 4.8 vCPU-hours."]}}